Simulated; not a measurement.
{"formula": "Sr2Ir3Ga9", "space_group": "C2/c", "property": "Mössbauer parameters", "of": {"nucleus": "193Ir"}, "method": {"name": "r²SCAN", "program": "dft", "known_error": "These runs use's own PAW data, which differ from the ground state's."}, "notes": ["Spin–orbit coupling is left out, which can move the gradients at and beside Ir. In our tests it moved some heavy elements' by next to nothing, and Bi's in Bi₂Se₃ by over half."], "caution": "Some of these results are doubtful; see the notes after them.", "values": {"sites": {"Ir1": {"isomer_shift_mm_per_s": -0.21, "quadrupole_splitting_mm_per_s": 0.91, "Vzz_1e21_V_per_m2": 5.84, "asymmetry": 0.2, "Vzz_axis": "at 88° to its shortest bond (to Ga)"}, "Ir2": {"isomer_shift_mm_per_s": -0.21, "quadrupole_splitting_mm_per_s": -0.64, "Vzz_1e21_V_per_m2": -3.83, "asymmetry": 0.7, "Vzz_axis": "towards a neighbouring Ga"}}, "mean_isomer_shift_mm_per_s": -0.21}, "structure": {"cell": {"a": 13.151, "b": 7.553, "c": 10.83, "beta": 114.01}, "sites": [["Sr", "8f", 0.1676, 0.0838, 0.2493], ["Ir", "4c", 0.25, 0.25, 0], ["Ir", "8f", 0.0854, 0.2439, 0.5003], ["Ga", "4e", 0, 0.3781, 0.25], ["Ga", "8f", 0.0604, 0.0895, 0.9302], ["Ga", "8f", 0.0999, 0.4184, 0.0573], ["Ga", "8f", 0.1012, 0.3157, 0.749], ["Ga", "8f", 0.2242, 0.4196, 0.433]], "relaxed_in": "r²SCAN", "starting_structure": "a calculated one from the Alexandria database"}, "ground_state": {"method": "r²SCAN", "program": "dft", "energy_above_hull_meV_per_atom": 0, "magnetic_order": "none"}, "notes_on_the_results": {"notes": ["The parameters are for atoms at rest. Velocities are for the γ ray of 73 keV. The splitting has the sign of eQVzz, for the ground level's tabulated quadrupole moment Q of +751 mb (Stone, IAEA, INDC(NDS)-0833, 2021). A site's number counts its element's sites in the structure's order.", "At Ir1, a coarser mesh of k-points changes the quadrupole splitting by 0.11 mm/s.", "At Ir2, a coarser mesh of k-points changes the quadrupole splitting by 0.09 mm/s.", "By Löwdin's projections in the DFT code, Ir1's d orbitals hold 8.10 electrons, and dxy + dx²−y² − (dxz + dyz)/2 − dz² is −0.01, with z along the axis of Vzz; Ir2's d orbitals hold 8.08 electrons, and dxy + dx²−y² − (dxz + dyz)/2 − dz² is −0.02, with z along the axis of Vzz. These counts move charge from anions to cations, so they compare only between sites with like neighbours, and to about 0.03 electron. A positive imbalance makes Vzz more positive, but uneven p orbitals, which aren't counted, often outweigh it.", "The isomer shift is against Ir metal, from the density at the nucleus by a straight line that is fitted to the measured shifts of 7 sites. So few sites make the known error itself unsure, and five of them are complex ions, which we calculated in salts of our own choice."]}, "run_times": {"this_property": ["r²SCAN single point with electric field gradients (28 atoms, 240 k-points): 71 s on 16 vCPUs (Intel Xeon).", "r²SCAN single point with electric field gradients on a coarser k-mesh as a check (28 atoms, 98 k-points): 3.5 min on 4 vCPUs (Intel Xeon).", "r²SCAN single point (28 atoms, 192 k-points): 1.9 min on 16 vCPUs (Intel Xeon).", "Together these used 63 vCPU-minutes."]}}